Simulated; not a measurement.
{"formula": "Ca3Zn3In", "space_group": "C2/m", "property": "relaxed structure and formation energy", "method": {"name": "r²SCAN", "program": "dft", "known_error": "On alloys and other crystals with few anions or none in our tests, it missed measured formation enthalpies by 0.05 eV per atom and volumes by 1.5% on average. Its competing phases and elements may have used any of our builds. Put on one zero, their energies agreed within 0.13 meV per atom in nine of ten, but about one magnetic run in fifty ended in another state."}, "notes": ["A learned potential took the relaxation's first steps, and DFT finished it. No distortion of lower symmetry was looked for, except any that an order of spins or orbitals brings, so the crystal may be unstable against one.", "The hull is built from a list of measured and predicted phases of these elements, in the same method. Most of those were relaxed by a learned potential and then loosely by DFT, which in a few left the potential's cell as it was.", "The states at the Fermi level are averaged over about 0.1 eV.", "A label such as Ca1 counts that element's sites, in the structure's order.", "The formation energy is relative to fcc Ca, hcp Zn and tetragonal In.", "Our list of phases has no other structure of this formula, so none was compared."], "values": {"formation_energy_eV_per_atom": -0.331, "energy_above_hull_meV_per_atom": 57, "cohesive_energy_eV_per_atom": 2.2, "band_gap_eV": 0.0, "states_at_fermi_level_per_eV_per_atom": 0.64, "unenhanced_sommerfeld_coefficient_mJ_per_K2_per_mol_of_atoms": 1.51, "density_g_per_cm3": 4.03, "volume_Å3_per_atom": 25.4, "magnetic_order": "none", "dimensions_of_bonding": 3, "is_polar": false, "nearest_neighbours_Å": {"Zn–Zn": 2.55, "Zn–In": 2.69, "Ca–Zn": 3.17}, "neighbours": {"Ca1": "6 Zn (2 at 3.17 and 4 at 3.21 Å), 4 In (2 at 3.27, 1 at 3.32 and 1 at 3.42 Å) and 4 Ca (1 at 3.79, 1 at 3.91 and 2 at 3.93 Å) [1 more Zn at 3.81 Å]", "Ca2": "7 Zn at 3.20 to 3.37 Å and 6 Ca at 3.87 to 3.97 Å", "Ca3": "6 Zn at 3.22 to 3.34 Å, 2 In at 3.43 Å and 6 Ca at 3.89 to 3.93 Å", "Zn1": "1 Zn at 2.55 Å, 3 In (2 at 2.69 and 1 at 2.88 Å) and 5 Ca (2 at 3.17, 2 at 3.21 and 1 at 3.30 Å)", "Zn2": "2 Zn at 2.56 and 2.58 Å (114° apart) and 7 Ca at 3.20 to 3.37 Å", "Zn3": "1 Zn at 2.56 Å, 1 In at 2.81 Å (Zn–Zn–In 116°) and 7 Ca (2 at 3.21, 4 at 3.23 and 1 at 3.34 Å)", "In": "4 Zn (2 at 2.69, 1 at 2.81 and 1 at 2.88 Å) and 6 Ca at 3.27 to 3.43 Å"}, "shortest_distances_of_other_pairs_Å": {"In–In": 3.66}, "lowest_mixture_of_other_formulas": [{"formula": "CaZn2", "space_group": "Imma", "share_of_atoms": 0.643, "formation_energy_eV_per_atom": -0.318, "structure_is_from": "the Materials Project"}, {"formula": "Ca2In", "space_group": "Pnma", "share_of_atoms": 0.214, "formation_energy_eV_per_atom": -0.468, "structure_is_from": "the Materials Project"}, {"formula": "CaIn", "space_group": "I4/mmm", "share_of_atoms": 0.143, "formation_energy_eV_per_atom": -0.586, "structure_is_from": "the Materials Project"}], "energy_above_that_mixture_meV_per_atom": 57}, "structure": {"cell": {"a": 11.354, "b": 4.455, "c": 14.917, "beta": 109.47}, "sites": [["Ca", "4i", 0.0259, 0, 0.3809], ["Ca", "4i", 0.1073, 0, 0.9227], ["Ca", "4i", 0.2459, 0, 0.2274], ["Zn", "4i", 0.3817, 0, 0.4601], ["Zn", "4i", 0.4047, 0, 0.9231], ["Zn", "4i", 0.4591, 0, 0.7701], ["In", "4i", 0.2561, 0, 0.5987]], "relaxed_in": "r²SCAN", "before_relaxation": {"source": "a calculated one from the Alexandria database", "space_group": "C2/m", "cell": {"a": 11.385, "b": 4.53, "c": 14.928, "beta": 109.51}, "sites": [["Ca", "4i", 0.026, 0, 0.3803], ["Ca", "4i", 0.1085, 0, 0.9236], ["Ca", "4i", 0.2448, 0, 0.226], ["Zn", "4i", 0.3809, 0, 0.4586], ["Zn", "4i", 0.4016, 0, 0.9232], ["Zn", "4i", 0.4643, 0, 0.7714], ["In", "4i", 0.257, 0, 0.601]]}}, "notes_on_the_results": {"notes": ["No lower state came from starting with parallel or opposed spins. The first, coarse run had moments, which died in the relaxation."]}, "run_times": {"relaxation_and_ground_state": ["The learned potential PET-MAD, first guess at the structure, which DFT may not use (14 atoms): 20 s on 4 vCPUs (AMD EPYC).", "r²SCAN single point, 2 runs (14 atoms): 19 s (108 k-points, light settings) and 43 s (36 k-points, spin-polarised) on 4 vCPUs (AMD EPYC).", "r²SCAN single point, 11 runs: from 9 s (14 atoms, 120 k-points, light settings) to 35 s (14 atoms, 108 k-points, spin-polarised, light settings) on 16 vCPUs (AMD EPYC), summing to 3.9 min.", "r²SCAN relaxation, 2 runs (14 atoms, 5 steps): 26 s (288 k-points) and 52 s (120 k-points, spin-polarised) on 16 vCPUs (AMD EPYC).", "r²SCAN single point with band energies (14 atoms, 144 k-points, bands at 215 k-points): 37 s on 16 vCPUs (AMD EPYC).", "Together these used 98 vCPU-minutes."]}}